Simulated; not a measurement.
{"formula": "Ba3MgNb2O9", "space_group": "P-3m1", "property": "point defect", "of": {"defect": "Ba on Mg's site"}, "method": {"name": "r²SCAN supercell at one k-point, searched from several starting structures in PBEsol, relaxed in VASP, given its energies by single points in our DFT code, corrected for its size, and set against HSE06's band edges", "program": "VASP 6.6.1 for the supercells' structures, with our DFT code for their energies, our DFT code for the band edges and the permittivity, and pydefect 0.10.1 for the correction", "known_error": "This sort of defect wasn't checked systematically, but donors' levels deeper than 0.1 eV were 0.4 eV from measured ones on average, and anion vacancies' 0.6 eV; formation energies were 0.5 eV off for Schottky and Frenkel pairs, nearly all in halides, and a like calculation of neutral oxygen vacancies was 0.8 eV off. All those tests but the oxygen vacancies' had VASP's energies for the supercells, and not our DFT code's. The cells weren't relaxed again in our DFT code, which would usually change the energies only slightly."}, "notes": ["Charges from +2 to −2 were calculated, in a supercell of 90 atoms whose images lie 10.0 Å apart. There, at one mean-value k-point, away from Γ, VASP relaxed 14 defect structures with PBEsol, and then, with r²SCAN, the best at each charge that the defect held. A relaxation stops, often at its first step in the second functional, once it is predicted to gain under 4 meV more in the first or 8 meV in the second, and that gain is counted. One that runs out of steps may have up to 50 meV left. The size correction (after Kumagai and Oba) uses a static permittivity of 27 to 45 by axis.", "O₂ is taken as no richer than at 1000 K and 1 bar, and all else is at 0 K.", "The remaining notes are on the crystal's structure and ground state.", "In a wide-gap oxide of Ti, V, Nb, Ta, Mo or W, the gap in r²SCAN is typically 0 to 15% below the measured edge of absorption, by our tests."], "values": {"host_band_gap_eV": 4.27, "stable_charges": [2, 0], "transition_levels": [{"charges": "+2/0", "above_valence_band_eV": 1.39, "below_conduction_band_eV": 2.88}], "formation_energy_with_fermi_level_at_valence_band_top_eV": {"+2": null, "0": 2.98}, "formation_energy_with_fermi_level_in_mid_gap_eV": 2.98, "growth_for_these_energies": {"favours_the_defect": "most", "chemical_potentials_from_elements_at_0_K_eV": {"Ba": null, "Mg": null}, "in_equilibrium_with": null}, "opposite_growth": {"chemical_potentials_from_elements_at_0_K_eV": {"Ba": -5.92, "Mg": -4.85}, "in_equilibrium_with": ["solid Mg₄Nb₂O₉ from the Materials Project"], "adds_to_formation_energy_eV": 2.12}}, "structure": {"cell": {"a": 5.785, "c": 7.1}, "sites": [["Ba", "1a", 0, 0, 0], ["Ba", "2d", "1/3", "2/3", 0.3331], ["Mg", "1b", 0, 0, 0.5], ["Nb", "2d", "1/3", "2/3", 0.8212], ["O", "3e", 0.5, 0, 0], ["O", "6i", 0.1718, 0.8282, 0.6745]], "relaxed_in": "r²SCAN", "starting_structure": "a measured one from the Crystallography Open Database"}, "ground_state": {"method": "r²SCAN", "program": "our DFT code", "energy_above_hull_meV_per_atom": 0, "magnetic_order": "none"}, "notes_on_the_results": {"notes": ["Aligned by the mean electrostatic potential, HSE06's valence-band top lies 0.74 eV below r²SCAN's, and its conduction-band bottom 0.30 eV above r²SCAN's, whose gap is 3.24 eV with the supercell's settings. Unless it is said below, a deep level stays put while those edges move, so its depth changes by that edge's shift.", "The formation energies and levels are from single points in our DFT code with r²SCAN, at the same k-point, on the structures that VASP relaxed: the perfect cell's and the defect's at charges of +2, +1 and 0, and also as the trapped hole distorts it. The elements' energies are our DFT code's too, as the chemical potentials are. The structures, the spins, the orbitals that decide which states count and the relaxation that follows a capture are VASP's. So are r²SCAN's own gap and band edges above.", "The level (+2/0) takes more than one electron at once (negative U), and there the charge +1 lies 0.17 eV higher with its hole self-trapped (and its self-interaction taken out).", "At a charge of 0, it has 6 O at 2.33 to 2.52 Å, where Mg had 6 O at 2.12 Å, and lies 0.4 Å off the site, and 2 O atoms have moved 0.6 to 0.7 Å away from the defect's site. At a charge of +2, it has 6 O at 2.39 to 2.80 Å, where Mg had 6 O at 2.12 Å, and lies 0.7 Å off the site, and one O atom has moved 1.5 Å away from the defect's site.", "The following capture's numbers are only for information, and aren't settled, since one of its two states is never stable. At a charge of +1 the defect can capture an electron from the conduction-band bottom, which frees 3.05 eV. The atoms then move, and give 1.60 eV to phonons, so the emission peaks at 1.44 eV. Of that relaxation, 0.29 eV is the correction for the cell's size, mostly for the ions' polarisation beyond it. The motion and its forces are only those within the cell. By the forces that set off that motion, the phonons' mean energy is 54 meV, and so the Huang–Rhys factor is 30. That makes the band 0.69 eV wide at half its height in the cold, and 0.78 eV at 300 K. The two states' parabolas cross 0.32 eV up, which is the classical barrier to capture without light. Any error in HSE06's gap passes into these energies. This capture is at the level (+1/0), 1.23 eV above the valence-band top and 3.05 eV below the conduction-band bottom. That isn't among the levels above, since the state at a charge of +1 misses being stable by 0.17 eV where it comes nearest. In that state the hole traps itself. 60% of its orbital is on one O, with 23% on another O nearby. The first O's bond to Nb, of 1.97 Å, lengthens by 0.15 Å, its bond to Mg, of 2.11 Å, shortens by 0.05 Å, and its 4 bonds to Ba, of 2.82 to 2.95 Å, change by between −0.16 and +0.39 Å. The O moves 0.28 Å relative to those neighbours. Farther out, one O at 2.76 Å moves most, by 1.05 Å.", "With the Fermi level at the valence-band top, the formation energy is 1.75 eV at a charge of +1. By these runs that charge is never stable.", "An electron that might trap itself beside it wasn't sought. This Ba has no valence electron left to give once the defect's charge is 0, so at +2 the further holes are on the host's atoms, some of which may have formed a new bond. Only the nearest neighbours are listed, so longer bonds may be left out. In such a compound of Nb, HSE06's gap may be too wide as well as too narrow, and the levels' depths err with it. The edges' error also passes into the formation energies of charged states, and of those with a shallow or localised carrier.", "At one or more charges, the potentials at the distant atoms, on which the correction for the supercell's size is aligned, disagree among themselves. So that correction is unusually uncertain there, and the values that it's likeliest to spoil aren't given.", "With two or more holes, this defect may have a lower structure than the search found, since the atoms around it can then bond or move in more ways than were tried. So the values that this is likeliest to change aren't given, and the others are for the structures that were found.", "A further or more stable competing phase may rule out the chemical potentials that this study found for its formation energies, so those potentials aren't given. The formation energies themselves would hardly change."]}, "run_times": {"this_property": ["Our DFT code, r²SCAN single point, 6 runs: from 8 s (15 atoms, 4×4×4 k-mesh) to 89 s (90 atoms, 1 k-point, spin-polarised, charged cell) on 4 vCPUs, summing to 4.2 min.", "Our DFT code, HSE06 single point with band energies (15 atoms, 36 k-points, bands at 2 k-points): 39 s on 16 vCPUs (AMD EPYC).", "Our DFT code, r²SCAN single point with band energies, 2 runs (15 atoms, 100 k-points): 9 s (bands at 4 k-points) and 14 s (bands at 16 k-points) on 4 vCPUs.", "Our DFT code, r²SCAN DFPT Γ-point phonons, permittivity and Born charges with their ground state (15 atoms, 4×4×4 k-mesh, further k-points of its own for the field's response): 44 s on 16 vCPUs (Intel Xeon).", "pydefect, finite-size charge corrections, 22 runs: 2 to 5 s each on 4 vCPUs, summing to 60 s.", "Its runs, timed or not, include those on the perfect crystal, and any on an element, but not those behind its hull of competing phases."]}}